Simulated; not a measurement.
{"formula": "Ba8AsN4", "space_group": "C2/m", "property": "magnetic moments under pressure", "method": {"name": "r²SCAN+rVV10, from cells of slightly less and more volume with the shape and atoms relaxed, at 0 K", "program": "dft", "known_error": "In our tests of r²SCAN on three strongly magnetic metals, the net moment's fall with pressure was within 12% of the measured one in two of them, but three times too small in YFe₂, and in 29 crystals whose d ln m/d ln V was 1 or more, another meta-GGA found no magnetic order in half, and typically differed by a factor of two in the rest."}, "caution": "The crystal's structure or ground state is in some doubt; see the notes after the results.", "structure": {"cell": {"a": 13.962, "b": 7.911, "c": 10.089, "beta": 129.91}, "sites": [["Ba", "4i", 0.0034, 0, 0.3232], ["Ba", "4i", 0.4889, 0, 0.3027], ["Ba", "8j", 0.2396, 0.2394, 0.304], ["As", "2a", 0, 0, 0], ["N", "4h", 0, 0.2676, 0.5], ["N", "4i", 0.2641, 0, 0.5212]], "relaxed_in": "r²SCAN+rVV10", "starting_structure": "a calculated one from the Alexandria database"}, "values": {"log_moment_slope_with_log_volume": -1.06, "hydrostatic_bulk_modulus_GPa": 26.3}, "ground_state": {"method": "r²SCAN+rVV10", "program": "dft", "energy_above_hull_meV_per_atom": 60, "magnetic_order": "ferromagnetic", "kind_of_order_is_decided_in_this_method": false}, "notes_on_the_results": {"notes": ["With 2% less and more volume (steps of 0.02 in ln V), and the shape and atoms relaxed, in the same magnetic order, the pressure changes by +0.54 and −0.51 GPa, which is a bulk modulus of 26.3 GPa. Each 1% of volume changes a by 0.29%, b by 0.29% and c by 0.43%, and the angles too.", "The integral of the spin density's size, which is 0.06 μB per atom, changes by +1.88% when squeezed and by −2.34% when stretched, so d ln m/d ln V is −1.06. The net moment changes by +0.015 and −0.019 μB per formula unit.", "The remaining notes are on the crystal's structure and ground state.", "The magnetic order is undecided, since no order with opposed spins was tried. DFT often gives a metal weak moments that the real one lacks, so this one's may not be real."]}, "run_times": {"this_property": ["r²SCAN+rVV10 relaxation in a fixed cell, 7 runs (13 atoms, 245 k-points, spin-polarised): from 36 s (1 step) to 1.7 min (5 steps) on 16 vCPUs (AMD EPYC), summing to 9.4 min."]}}